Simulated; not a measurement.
{"formula": "Mg3Pd12Sn", "space_group": "P4/mmm", "property": "electric field gradients and quadrupole couplings", "method": {"name": "r²SCAN", "program": "our DFT code", "known_error": "In our tests on 74 crystals, 83 quadrupole couplings of various elements lay typically 10% from the measured ones, and within 25% four times in five, though small ones can be far off."}, "notes": ["The gradients are for atoms at rest. Vzz is the tensor's principal value of largest size. A coupling is the size of eQVzz/h, for the isotope's tabulated quadrupole moment Q (Stone, IAEA, INDC(NDS)-0833, 2021). A site's number counts its element's sites in the structure's order.", "Spin–orbit coupling is left out, which can move the gradients at and beside Sn. In our tests it moved some heavy elements' by next to nothing, and Bi's in Bi₂Se₃ by over half."], "caution": "Some of these results are doubtful; see the notes after them.", "values": {"sites": {"Mg1": {"Vzz_1e21_V_per_m2": -0.03}, "Mg2": {"Vzz_1e21_V_per_m2": 0.09, "asymmetry": 0.0, "Vzz_axis": "along c", "isotope": "25Mg", "quadrupole_coupling_size_MHz": 0.411, "highest_NQR_line_MHz": 0.123}, "Pd1": {"Vzz_1e21_V_per_m2": -3.46, "asymmetry": 0.0, "isotope": "105Pd", "quadrupole_coupling_size_MHz": 55.2, "highest_NQR_line_MHz": 16.6}, "Pd2": {"Vzz_1e21_V_per_m2": -5.62, "asymmetry": 0.0, "isotope": "105Pd", "quadrupole_coupling_size_MHz": 89.7, "highest_NQR_line_MHz": 26.9}, "Pd3": {"Vzz_1e21_V_per_m2": -3.38, "asymmetry": 0.0, "isotope": "105Pd", "quadrupole_coupling_size_MHz": 54.0, "highest_NQR_line_MHz": 16.2}, "Pd4": {"Vzz_1e21_V_per_m2": -4.41, "asymmetry": 0.23, "isotope": "105Pd", "quadrupole_coupling_size_MHz": 70.4, "highest_NQR_line_MHz": 20.9}, "Pd5": {"Vzz_1e21_V_per_m2": -5.1, "asymmetry": 0.12, "isotope": "105Pd", "quadrupole_coupling_size_MHz": 81.4, "highest_NQR_line_MHz": 24.3}, "Sn": {"Vzz_1e21_V_per_m2": -0.91, "asymmetry": 0.0}}}, "structure": {"cell": {"a": 3.965, "c": 15.679}, "sites": [["Mg", "1a", 0, 0, 0], ["Mg", "2g", 0, 0, 0.2479], ["Pd", "1c", 0.5, 0.5, 0], ["Pd", "1d", 0.5, 0.5, 0.5], ["Pd", "2h", 0.5, 0.5, 0.2469], ["Pd", "4i", 0, 0.5, 0.1235], ["Pd", "4i", 0, 0.5, 0.3724], ["Sn", "1b", 0, 0, 0.5]], "relaxed_in": "r²SCAN", "starting_structure": "a calculated one from the Alexandria database"}, "ground_state": {"method": "r²SCAN", "program": "our DFT code", "energy_above_hull_meV_per_atom": 12, "magnetic_order": "none"}, "notes_on_the_results": {"notes": ["The gradient at Pd1, Pd2, Pd3, Pd4 and Pd5 is what is left of large parts that cancel. In our repeats of gradients over 0.3 × 10²¹ V/m² that passed our other checks, our DFT code's and VASP's sizes differed by over a quarter at 3 of 36 sites of Pd and 12 of 55 of Pt.", "At Pd1, Pd2, Pd3, Pd4, Pd5 and Sn, a coarser mesh of k-points may change the gradient by up to a quarter, or by 0.04 × 10²¹ V/m² where it is small.", "At Mg1 the asymmetry comes out as 0.00, with Vzz along c, and 25Mg's coupling and highest NQR line as 0.166 and 0.05 MHz. Only Vzz is given as a value, and it shows only that the gradient is near zero, since in a metal so small a one may be mostly the k-mesh's noise."]}, "run_times": {"this_property": ["Our DFT code, r²SCAN single point with electric field gradients (16 atoms, 768 k-points): 13 s on 16 vCPUs (AMD EPYC).", "Our DFT code, r²SCAN single point with electric field gradients (16 atoms, 392 k-points): 70 s on 4 vCPUs (Intel Xeon).", "Together these used 8.1 vCPU-minutes."]}}